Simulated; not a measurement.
{"formula": "RbHSO4", "space_group": "Pc", "property": "electric field gradients and quadrupole couplings", "method": {"name": "r²SCAN", "program": "dft", "known_error": "In our tests on 74 crystals, 83 quadrupole couplings of various elements lay typically 10% from the measured ones, and within 25% four times in five, though small ones can be far off."}, "notes": ["The gradients are for atoms at rest. Vzz is the tensor's principal value of largest size. A coupling is the size of eQVzz/h, for the isotope's tabulated quadrupole moment Q (Stone, IAEA, INDC(NDS)-0833, 2021). A site's number counts its element's sites in the structure's order.", "Our tests had no ²H. Where water or a CH₃, NH₃ or NH₄ group turns, a measured coupling is an average, and can be far smaller.", "The remaining notes are on the crystal's structure and ground state.", "The gap in r²SCAN is typically 20 to 30% too narrow, by our tests."], "caution": "Some of these results are doubtful; see the notes after them.", "structure": {"cell": {"a": 14.347, "b": 4.585, "c": 14.774, "beta": 120.9}, "sites": [["Rb", "2a", 0, 0.0139, 0], ["Rb", "2a", 0.2508, 0.4184, 0.3296], ["Rb", "2a", 0.5001, 0.1557, 0.7511], ["Rb", "2a", 0.7466, 0.4088, 0.579], ["H", "2a", 0.0035, 0.4313, 0.3046], ["H", "2a", 0.246, 0.0214, 0.0222], ["H", "2a", 0.4974, 0.4032, 0.0653], ["H", "2a", 0.7553, 0.0144, 0.2772], ["S", "2a", 0.2527, 0.4548, 0.0855], ["S", "2a", 0.4991, 0.0201, 0.9874], ["S", "2a", 0.7475, 0.4455, 0.3338], ["S", "2a", 0.997, 0.0084, 0.743], ["O", "2a", 0.0398, 0.2364, 0.3313], ["O", "2a", 0.0908, 0.0946, 0.7362], ["O", "2a", 0.1567, 0.4726, 0.5906], ["O", "2a", 0.215, 0.2211, 0.9947], ["O", "2a", 0.2911, 0.2993, 0.5492], ["O", "2a", 0.3397, 0.3263, 0.1823], ["O", "2a", 0.4004, 0.0961, 0.8892], ["O", "2a", 0.4972, 0.1922, 0.0797], ["O", "2a", 0.5011, 0.2828, 0.5177], ["O", "2a", 0.5973, 0.1054, 0.9883], ["O", "2a", 0.6596, 0.3179, 0.3426], ["O", "2a", 0.7105, 0.3031, 0.7617], ["O", "2a", 0.7831, 0.2167, 0.2775], ["O", "2a", 0.8438, 0.4912, 0.9354], ["O", "2a", 0.9096, 0.1176, 0.146], ["O", "2a", 0.9586, 0.2433, 0.7838]], "relaxed_in": "r²SCAN", "starting_structure": "a calculated one from the Materials Project"}, "values": {"sites": {"Rb1": {"Vzz_1e21_V_per_m2": 2.55, "asymmetry": 0.61, "Vzz_axis": "at 80° to its shortest bond (to O)", "isotope": "87Rb", "quadrupole_coupling_size_MHz": 8.23, "highest_NQR_line_MHz": 4.37}, "Rb2": {"Vzz_1e21_V_per_m2": -0.91, "asymmetry": 0.64, "Vzz_axis": "towards a neighbouring O", "isotope": "87Rb", "quadrupole_coupling_size_MHz": 2.94, "highest_NQR_line_MHz": 1.57}, "Rb3": {"Vzz_1e21_V_per_m2": 1.78, "asymmetry": 0.75, "Vzz_axis": "at 53° to its shortest bond (to O)", "isotope": "87Rb", "quadrupole_coupling_size_MHz": 5.75, "highest_NQR_line_MHz": 3.13}, "Rb4": {"Vzz_1e21_V_per_m2": -1.27, "asymmetry": 0.46, "Vzz_axis": "at 81° to its shortest bond (to O)", "isotope": "87Rb", "quadrupole_coupling_size_MHz": 4.09, "highest_NQR_line_MHz": 2.12}, "H1": {"Vzz_1e21_V_per_m2": 2.55, "asymmetry": 0.14, "isotope": "2H", "quadrupole_coupling_size_MHz": 0.176, "highest_NQR_line_MHz": 0.138}, "H2": {"Vzz_1e21_V_per_m2": 2.53, "asymmetry": 0.15, "isotope": "2H", "quadrupole_coupling_size_MHz": 0.175, "highest_NQR_line_MHz": 0.137}, "H3": {"Vzz_1e21_V_per_m2": 3.06, "asymmetry": 0.17, "isotope": "2H", "quadrupole_coupling_size_MHz": 0.212, "highest_NQR_line_MHz": 0.168}, "H4": {"Vzz_1e21_V_per_m2": 2.5, "asymmetry": 0.15, "isotope": "2H", "quadrupole_coupling_size_MHz": 0.173, "highest_NQR_line_MHz": 0.136}, "S1": {"Vzz_1e21_V_per_m2": 5.26, "asymmetry": 0.34, "isotope": "33S", "quadrupole_coupling_size_MHz": 8.83, "highest_NQR_line_MHz": 4.5}, "S2": {"Vzz_1e21_V_per_m2": 5.45, "asymmetry": 0.19, "isotope": "33S", "quadrupole_coupling_size_MHz": 9.15, "highest_NQR_line_MHz": 4.6}, "S3": {"Vzz_1e21_V_per_m2": 5.16, "asymmetry": 0.35, "isotope": "33S", "quadrupole_coupling_size_MHz": 8.66, "highest_NQR_line_MHz": 4.42}, "S4": {"Vzz_1e21_V_per_m2": 5.6, "asymmetry": 0.31, "isotope": "33S", "quadrupole_coupling_size_MHz": 9.39, "highest_NQR_line_MHz": 4.77}, "O1": {"Vzz_1e21_V_per_m2": 15.0, "asymmetry": 0.77, "isotope": "17O", "quadrupole_coupling_size_MHz": 9.28, "highest_NQR_line_MHz": 2.55}, "O2": {"Vzz_1e21_V_per_m2": 12.8, "asymmetry": 0.09, "isotope": "17O", "quadrupole_coupling_size_MHz": 7.91, "highest_NQR_line_MHz": 2.37}, "O3": {"Vzz_1e21_V_per_m2": 12.8, "asymmetry": 0.07, "isotope": "17O", "quadrupole_coupling_size_MHz": 7.89, "highest_NQR_line_MHz": 2.37}, "O4": {"Vzz_1e21_V_per_m2": 14.9, "asymmetry": 0.79, "isotope": "17O", "quadrupole_coupling_size_MHz": 9.2, "highest_NQR_line_MHz": 2.52}, "O5": {"Vzz_1e21_V_per_m2": 13.5, "asymmetry": 0.07, "isotope": "17O", "quadrupole_coupling_size_MHz": 8.37, "highest_NQR_line_MHz": 2.51}, "O6": {"Vzz_1e21_V_per_m2": 12.8, "asymmetry": 0.16, "isotope": "17O", "quadrupole_coupling_size_MHz": 7.89, "highest_NQR_line_MHz": 2.36}, "O7": {"Vzz_1e21_V_per_m2": 12.9, "asymmetry": 0.13, "isotope": "17O", "quadrupole_coupling_size_MHz": 7.96, "highest_NQR_line_MHz": 2.38}, "O8": {"Vzz_1e21_V_per_m2": -14.5, "asymmetry": 0.99, "isotope": "17O", "quadrupole_coupling_size_MHz": 8.96, "highest_NQR_line_MHz": 2.37}, "O9": {"Vzz_1e21_V_per_m2": 13.6, "asymmetry": 0.12, "isotope": "17O", "quadrupole_coupling_size_MHz": 8.44, "highest_NQR_line_MHz": 2.53}, "O10": {"Vzz_1e21_V_per_m2": 12.9, "asymmetry": 0.14, "isotope": "17O", "quadrupole_coupling_size_MHz": 7.97, "highest_NQR_line_MHz": 2.38}, "O11": {"Vzz_1e21_V_per_m2": 12.8, "asymmetry": 0.17, "isotope": "17O", "quadrupole_coupling_size_MHz": 7.9, "highest_NQR_line_MHz": 2.36}, "O12": {"Vzz_1e21_V_per_m2": 13.6, "asymmetry": 0.06, "isotope": "17O", "quadrupole_coupling_size_MHz": 8.39, "highest_NQR_line_MHz": 2.52}, "O13": {"Vzz_1e21_V_per_m2": 14.8, "asymmetry": 0.81, "isotope": "17O", "quadrupole_coupling_size_MHz": 9.15, "highest_NQR_line_MHz": 2.5}, "O14": {"Vzz_1e21_V_per_m2": 12.7, "asymmetry": 0.07, "isotope": "17O", "quadrupole_coupling_size_MHz": 7.89, "highest_NQR_line_MHz": 2.36}, "O15": {"Vzz_1e21_V_per_m2": 12.7, "asymmetry": 0.18, "isotope": "17O", "quadrupole_coupling_size_MHz": 7.87, "highest_NQR_line_MHz": 2.35}, "O16": {"Vzz_1e21_V_per_m2": 13.5, "asymmetry": 0.11, "isotope": "17O", "quadrupole_coupling_size_MHz": 8.34, "highest_NQR_line_MHz": 2.49}}}, "ground_state": {"method": "r²SCAN", "program": "dft", "energy_above_hull_meV_per_atom": 0, "magnetic_order": "none"}, "notes_on_the_results": {"notes": ["Where the asymmetry is near 1, Vzz's sign and axis say little."]}, "run_times": {"this_property": ["r²SCAN single point with electric field gradients (56 atoms, 48 k-points): 42 s on 16 vCPUs (Intel Xeon)."]}}